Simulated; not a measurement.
{"formula": "LaPd2SnBi", "space_group": "P4/nmm", "property": "orbital make-up of the electronic states", "method": {"name": "r²SCAN, with Löwdin's projections of the states", "program": "our DFT code", "known_error": "In our tests on 61 crystals, our DFT code and VASP agreed within 0.05 eV on a centre and 1 point on a share nine times in ten, but another choice of orbitals often changes a share by 10 to 60% of itself, and typically moves a centre by 0.1 eV, or by 0.3 for an early metal's d and 0.7 for a metal's p."}, "notes": ["Our DFT code projects the states on free atoms' orbitals, made orthogonal by Löwdin's method, and our own script averages over energy, so counts and shares are approximate.", "A shell's centre is the mean energy of the middle 80% of its filled states, over all its element's atoms, and its marks are the means around their 10% and 90% points. Its count includes its share of the bonds, so a formally empty shell has one too.", "Energies are from the Fermi level, and states are counted down to −12 eV, or −17 for La 5d, Sn 5s, Sn 5p, Bi 6s and Bi 6p. A shell may have gaps between its marks, so its centre is a mean and needn't be a level. Weight in a distant band can pull a mark far out, and the centre too.", "Densities of states are of both spins, and are converged to about 5%, except beside narrow peaks and in dips. Those at the Fermi level are averaged over about 0.1 eV, so beside a steep edge they take in its tail.", "The rest of the states lies in shells that aren't named, such as most elements' outer s, or in no orbital, as between the atoms. Most metals' empty p shells aren't projected on, so their neighbours' counts and shares take in part of that weight.", "The d shell of La is wide enough to take in part of the neighbours' states, so its weight in the filled states and at the Fermi level can be too high.", "The f shell of La is empty in the free atom, so its count is mixed in from other states, and its weight in the filled states and at the Fermi level depends much on the projection.", "These states are calculated without spin–orbit coupling, which would split Bi 6p and Sn 5p."], "values": {"filled_shells": {"La 5d": {"electrons_per_atom": 2.1, "centre_eV": -2.17, "lower_mark_eV": null, "upper_mark_eV": -0.4}, "La 4f": {"electrons_per_atom": 0.2, "centre_eV": -1.57, "lower_mark_eV": -4.4, "upper_mark_eV": -0.2}, "Pd 4d": {"electrons_per_atom": 9.3, "centre_eV": -3.33, "lower_mark_eV": -4.6, "upper_mark_eV": -1.8}, "Sn 5s": {"electrons_per_atom": 1.4, "centre_eV": -7.8, "lower_mark_eV": -9.7, "upper_mark_eV": -2.5}, "Sn 5p": {"electrons_per_atom": 2.7, "centre_eV": -3.11, "lower_mark_eV": -6.4, "upper_mark_eV": -0.7}, "Bi 6s": {"electrons_per_atom": 1.6, "centre_eV": -11.53, "lower_mark_eV": -11.9, "upper_mark_eV": -7.3}, "Bi 6p": {"electrons_per_atom": 3.4, "centre_eV": -3.22, "lower_mark_eV": -5.0, "upper_mark_eV": -0.7}}, "states_at_the_fermi_level_per_eV_per_atom": 0.39, "mean_states_per_eV_per_atom_in_ranges_from_the_fermi_level": {"−1.5 to 0 eV": 0.61, "−0.3 to 0 eV": 0.41, "0 to 0.3 eV": 0.43, "0 to 1.5 eV": 0.43}, "shares_at_the_fermi_level_percent": {"La 5d": 27, "Pd 4d": 22, "Bi 6p": 19, "Sn 5p": 15, "La 4f": 6, "Sn 5s": 4, "Bi 6s": 1, "the rest": 6}, "states_at_the_fermi_level_per_eV_per_atom_of_its_element": {"La 5d": 0.52, "La 4f": 0.11, "Pd 4d": 0.22, "Sn 5s": 0.072, "Sn 5p": 0.29, "Bi 6s": 0.028, "Bi 6p": 0.38}}, "structure": {"origin_choice": 2, "cell": {"a": 4.659, "c": 10.877}, "sites": [["La", "2c", 0.25, 0.25, 0.2448], ["Pd", "2a", 0.75, 0.25, 0], ["Pd", "2c", 0.25, 0.25, 0.6195], ["Sn", "2b", 0.75, 0.25, 0.5], ["Bi", "2c", 0.25, 0.25, 0.8659]], "relaxed_in": "r²SCAN", "starting_structure": "a calculated one from the Open Quantum Materials Database"}, "ground_state": {"method": "r²SCAN", "program": "our DFT code", "energy_above_hull_meV_per_atom": 61, "magnetic_order": "none"}, "notes_on_the_results": {"notes": ["Part of La 5d lies far down, among the s bands, which pull its lower mark down to −6.8 eV, so that isn't given as a value.", "Within 1.5 eV of the Fermi level the density of states, per eV and atom and averaged over about 0.1 eV, is highest (1.39) at the upper end of that range. Within 1.5 eV of the Fermi level it is lowest (0.23) at +1.05 eV."]}, "run_times": {"this_property": ["Our DFT code, r²SCAN single point with density of states (10 atoms, 256 k-points, 1,176-point k-mesh for the density of states): 19 s on 16 vCPUs (AMD EPYC)."]}}